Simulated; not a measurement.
{"formula": "Sc2MnRu3", "space_group": "P6_3/mmc", "property": "magnetocrystalline anisotropy and orbital moments", "method": {"name": "r²SCAN with spin–orbit coupling, in the projected form, by second variation, summed by tetrahedra, without the spins' canting", "program": "dft", "known_error": "On 20 ferromagnetic metals in our tests, given their measured structures and orders, it had the measured easy direction for 16 and the anisotropy constant within a factor of two for 10, but another order can reverse its sign. r²SCAN has no unique form for spins that can tilt. On 60 random magnets with small cells, in the DFT code but with smearing, older PAW data and coarser k-meshes, the spin–orbit part in its multicollinear form, which we trust less, differed from the projected form's by a median of 21%, and had the other sign for 6."}, "notes": ["The anisotropy is for 0 K, and includes the dipolar energy. We haven't tested the orbital moments against measurements.", "The remaining notes are on the crystal's structure and ground state.", "r²SCAN can give a metal moments that are too large, or that the real one lacks, and can choose the wrong order."], "caution": "The crystal's structure or ground state is in some doubt; see the notes after the results.", "values": {"anisotropy_constant_MJ_per_m3": 0.98, "anisotropy_energy_meV_per_magnetic_atom": 0.59, "easy_axis": "a", "hard_axis": "c", "direction_is_clear_of_the_k_point_error": true, "orbital_moments_μB": {"spins along a": {"Sc": 0.002, "Mn": 0.031}, "spins along [120]": {"Sc": -0.006, "Mn": 0.029}}}, "structure": {"cell": {"a": 5.209, "c": 8.196}, "sites": [["Sc", "4f", "1/3", "2/3", 0.068], ["Mn", "2a", 0, 0, 0], ["Ru", "6h", 0.8281, 0.6562, 0.25]], "relaxed_in": "r²SCAN", "starting_structure": "a calculated one from the Alexandria database"}, "ground_state": {"method": "r²SCAN", "program": "dft", "energy_above_hull_meV_per_atom": 19, "magnetic_order": "antiferromagnetic"}, "notes_on_the_results": {"notes": ["In the calculated order, spins are opposed in all of the Mn–Mn pairs at 4.10 Å and in 2/3 at 5.21 Å. The real crystal's pattern can be another.", "Spin–orbit coupling is added to the collinear state by second variation. In r²SCAN the spin moments within atomic spheres are Sc ±0.05, Mn ±3.19 μB.", "The easiest direction is a. Spins along [120] cost 0.59 meV per magnetic atom more, and along c, the hardest, 0.78. The barrier between the first two is K = 0.98 MJ/m³, to within about 0.04 from the k-points and how they are summed. The order has less symmetry than the crystal, and this is for the domain whose spins are reversed by the shortest step along [110] and kept by that along a.", "In meV per magnetic atom, the energy along [120] less that along a is made of +0.55 from spin–orbit coupling in second variation with smearing, +0.04 from removing the smearing and +0.01 from the dipolar fields between the atoms (without a sample's shape). Half the change in each element's spin–orbit energy is Sc +0.01, Mn −0.01, Ru +0.52. That splits what two elements cause together equally between them, and would add up to the first part if second order were exact.", "Orbital moments are means over a site's atoms, projected on orthogonalised (Löwdin) atomic orbitals, in second variation, and positive where parallel to the atom's spin.", "The dipolar part is summed over the spin density of the run without spin–orbit coupling. It leaves out each atom's field on itself, taking an atom to be all the points that lie nearest to it.", "In its projected form, r²SCAN sees the spin density only along the direction that is being tested, so a tilt of the spins away from that direction has no exchange field. Symmetry lets the spins cant when they lie along some of these directions. The projected form leaves out the energy of that canting, which can exceed the whole anisotropy, and reverse its sign.", "The finest k-mesh has 2,916 points. The directions' energies are summed on it by tetrahedra, which have no smearing but converge more slowly with the k-mesh. The density, the spin and orbital moments and the elements' shares have a Gaussian smearing of 0.1 eV. The PAW data and the cutoff, of 528 eV, are the defaults of the DFT code.", "The remaining notes are on the crystal's structure and ground state.", "A non-collinear magnetic order, of which none was calculated, is likely to be lower.", "In its magnetic order, a distortion shifts atoms by up to 0.02 Å, which is averaged out in the structure that is given."]}, "run_times": {"this_property": ["r²SCAN single point (24 atoms, 108 k-points, spin-polarised): 47 s on 8 vCPUs (Intel Xeon).", "NumPy and SciPy, dipolar sum over the spin density: 14 s on 8 vCPUs (Intel Xeon).", "r²SCAN single point with force-theorem magnetic anisotropy, continued from the converged state, 2 runs (24 atoms, 108 k-points, spin-polarised): 9.0 min (864-point k-mesh for the non-self-consistent bands) and 19 min (2,916-point k-mesh for the non-self-consistent bands) on 8 vCPUs (Intel Xeon).", "Together these used 3.8 vCPU-hours."]}}